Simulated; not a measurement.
{"formula": "DyWO4Cl", "space_group": "C2/m", "property": "infrared spectrum", "method": {"name": "r²SCAN, from the harmonic vibrations at Γ and the Born charges", "program": "our DFT code", "known_error": "In our tests of r²SCAN on 200 measured infrared and Raman lines of 41 crystals, half of the frequencies were within 1.6% and nine in ten within 7%, soft ones worst, but no intensity was compared with a measurement; none of those tests used our PAW files with 4f in the core."}, "notes": ["By symmetry, the optical modes are 13Ag + 8Bg, seen in Raman spectra alone; and 7Au + 11Bu, seen in infrared spectra alone.", "Only a few kinds of bond are examined in naming a mode's motion, so it may also stretch others.", "The lines are at their harmonic, transverse frequencies. Stability away from Γ wasn't calculated. Intensities are areas, averaged over directions and for a mole of the formula as it's written. A relative one has the largest as 100, and is null where symmetry forbids the line. Brackets give the direction of the field that is absorbed. Only the main shares of the kinetic energy are given.", "The values leave out spin–orbit coupling.", "The remaining notes are on the crystal's structure and ground state.", "Dy is calculated as trivalent, with its 4f electrons held in the core, so their moment and levels are left out. Its PAW file is pslibrary's, regenerated with an added f projector that was set by agreement with VASP.", "The gap in r²SCAN is usually too narrow, but the 4f levels that are left out, above all Pr's and Tb's, can really lie inside a wide gap, and make the real one narrower still.", "The ground state's values with spin–orbit coupling are our DFT code's without it, plus the changes that VASP finds in r²SCAN, since our DFT code can't add it with our PAW files that hold 4f electrons in the core."], "caution": "Some of these results are doubtful; see the notes after them.", "values": {"infrared_active_lines": 18, "strongest_line_cm-1": 787, "its_intensity_km_per_mol": 1318, "total_intensity_km_per_mol": 4844, "highest_polar_longitudinal_frequency_cm-1": 1008, "lines": [{"frequency_cm-1": 51, "symmetry": "Bg", "relative_intensity": null, "raman_active": true, "kinetic_energy": "Cl 73%"}, {"frequency_cm-1": 68, "symmetry": "Au (∥ b)", "relative_intensity": 1, "raman_active": false, "kinetic_energy": "Cl 69%, O 18%"}, {"frequency_cm-1": 78, "symmetry": "Bg", "relative_intensity": null, "raman_active": true, "kinetic_energy": "W 54%, O 23%", "motion": "shifts WO₄ groups"}, {"frequency_cm-1": 86, "symmetry": "Ag", "relative_intensity": null, "raman_active": true, "kinetic_energy": "Dy 54%, W 37%"}, {"frequency_cm-1": 101, "symmetry": "Ag", "relative_intensity": null, "raman_active": true, "kinetic_energy": "O 45%, Dy 26%, W 18%"}, {"frequency_cm-1": 109, "symmetry": "Bg", "relative_intensity": null, "raman_active": true, "kinetic_energy": "O 46%, Dy 41%"}, {"frequency_cm-1": 112, "symmetry": "Ag", "relative_intensity": null, "raman_active": true, "kinetic_energy": "W 32%, O 31%, Dy 30%"}, {"frequency_cm-1": 124, "symmetry": "Bu (⊥ b)", "relative_intensity": 3, "raman_active": false, "kinetic_energy": "Cl 41%, W 25%, Dy 22%"}, {"frequency_cm-1": 131, "symmetry": "Au (∥ b)", "relative_intensity": 3, "raman_active": false, "kinetic_energy": "O 74%, Dy 15%", "motion": "turns WO₄ groups"}, {"frequency_cm-1": 145, "symmetry": "Au (∥ b)", "relative_intensity": 6, "raman_active": false, "kinetic_energy": "Dy 41%, O 37%, W 17%"}, {"frequency_cm-1": 148, "symmetry": "Bu (⊥ b)", "relative_intensity": 12, "raman_active": false, "kinetic_energy": "Dy 59%, W 30%"}, {"frequency_cm-1": 150, "symmetry": "Ag", "relative_intensity": null, "raman_active": true, "kinetic_energy": "Dy 51%, W 32%"}, {"frequency_cm-1": 158, "symmetry": "Ag", "relative_intensity": null, "raman_active": true, "kinetic_energy": "W 39%, O 32%, Dy 29%"}, {"frequency_cm-1": 177, "symmetry": "Bu (⊥ b)", "relative_intensity": 14, "raman_active": false, "kinetic_energy": "Cl 51%, Dy 35%"}, {"frequency_cm-1": 188, "symmetry": "Bg", "relative_intensity": null, "raman_active": true, "kinetic_energy": "O 77%", "motion": "turns WO₄ groups"}, {"frequency_cm-1": 207, "symmetry": "Bg", "relative_intensity": null, "raman_active": true, "kinetic_energy": "O 63%, Dy 19%, W 17%"}, {"frequency_cm-1": 213, "symmetry": "Bu (⊥ b)", "relative_intensity": 11, "raman_active": false, "kinetic_energy": "Cl 79%"}, {"frequency_cm-1": 214, "symmetry": "Ag", "relative_intensity": null, "raman_active": true, "kinetic_energy": "Cl 77%"}, {"frequency_cm-1": 226, "symmetry": "Au (∥ b)", "relative_intensity": 2, "raman_active": false, "kinetic_energy": "O 78%", "motion": "turns WO₄ groups"}, {"frequency_cm-1": 228, "symmetry": "Bu (⊥ b)", "relative_intensity": 0, "raman_active": false, "kinetic_energy": "O 95%", "motion": "turns WO₄ groups"}, {"frequency_cm-1": 235, "symmetry": "Ag", "relative_intensity": null, "raman_active": true, "kinetic_energy": "Cl 90%"}, {"frequency_cm-1": 263, "symmetry": "Au (∥ b)", "relative_intensity": 3, "raman_active": false, "kinetic_energy": "O 92%", "motion": "bends WO₄ groups"}, {"frequency_cm-1": 277, "symmetry": "Bu (⊥ b)", "relative_intensity": 7, "raman_active": false, "kinetic_energy": "O 88%", "motion": "bends WO₄ groups"}, {"frequency_cm-1": 300, "symmetry": "Bg", "relative_intensity": null, "raman_active": true, "kinetic_energy": "O 95%", "motion": "bends WO₄ groups"}, {"frequency_cm-1": 308, "symmetry": "Ag", "relative_intensity": null, "raman_active": true, "kinetic_energy": "O 89%", "motion": "bends WO₄ groups"}, {"frequency_cm-1": 334, "symmetry": "Bu (⊥ b)", "relative_intensity": 3, "raman_active": false, "kinetic_energy": "O 88%", "motion": "bends WO₄ groups"}, {"frequency_cm-1": 337, "symmetry": "Au (∥ b)", "relative_intensity": 0, "raman_active": false, "kinetic_energy": "O 98%", "motion": "bends WO₄ groups"}, {"frequency_cm-1": 338, "symmetry": "Bg", "relative_intensity": null, "raman_active": true, "kinetic_energy": "O 96%", "motion": "bends WO₄ groups"}, {"frequency_cm-1": 367, "symmetry": "Ag", "relative_intensity": null, "raman_active": true, "kinetic_energy": "O 95%", "motion": "bends WO₄ groups"}, {"frequency_cm-1": 388, "symmetry": "Ag", "relative_intensity": null, "raman_active": true, "kinetic_energy": "O 91%", "motion": "bends WO₄ groups"}, {"frequency_cm-1": 388, "symmetry": "Bu (⊥ b)", "relative_intensity": 7, "raman_active": false, "kinetic_energy": "O 86%", "motion": "bends WO₄ groups"}, {"frequency_cm-1": 787, "symmetry": "Au (∥ b)", "relative_intensity": 100, "raman_active": false, "kinetic_energy": "O 89%", "motion": "stretches W–O antisymmetrically"}, {"frequency_cm-1": 830, "symmetry": "Bu (⊥ b)", "relative_intensity": 89, "raman_active": false, "kinetic_energy": "O 89%", "motion": "stretches W–O antisymmetrically"}, {"frequency_cm-1": 833, "symmetry": "Bg", "relative_intensity": null, "raman_active": true, "kinetic_energy": "O 90%", "motion": "stretches W–O antisymmetrically"}, {"frequency_cm-1": 843, "symmetry": "Ag", "relative_intensity": null, "raman_active": true, "kinetic_energy": "O 90%", "motion": "stretches W–O antisymmetrically"}, {"frequency_cm-1": 867, "symmetry": "Ag", "relative_intensity": null, "raman_active": true, "kinetic_energy": "O 88%", "motion": "stretches W–O antisymmetrically"}, {"frequency_cm-1": 911, "symmetry": "Bu (⊥ b)", "relative_intensity": 98, "raman_active": false, "kinetic_energy": "O 91%", "motion": "stretches W–O antisymmetrically"}, {"frequency_cm-1": 994, "symmetry": "Bu (⊥ b)", "relative_intensity": 7, "raman_active": false, "kinetic_energy": "O 100%", "motion": "stretches W–O symmetrically"}, {"frequency_cm-1": 1003, "symmetry": "Ag", "relative_intensity": null, "raman_active": true, "kinetic_energy": "O 100%", "motion": "stretches W–O symmetrically"}]}, "structure": {"cell": {"a": 10.259, "b": 7.243, "c": 6.844, "beta": 107.53}, "sites": [["Dy", "4i", 0.2231, 0, 0.1132], ["W", "4i", 0.3631, 0, 0.733], ["O", "4i", 0.2968, 0, 0.4648], ["O", "4i", 0.4564, 0, 0.1948], ["O", "8j", 0.2005, 0.3095, 0.1552], ["Cl", "4i", 0.0095, 0, 0.7644]], "relaxed_in": "r²SCAN", "starting_structure": "a calculated one from the Materials Project"}, "ground_state": {"method": "r²SCAN", "program": "our DFT code", "energy_above_hull_meV_per_atom": 0, "magnetic_order_without_4f_moments": "none"}, "notes_on_the_results": {"notes": ["The second strongest line, at 911 cm⁻¹, is 98% as strong as the strongest, so a small error could make them change places.", "The Born charges, as means over directions and each element's atoms, are 4.47 for Dy, 4.31 for W, −1.90 for O and −1.19 for Cl. A line's dipole needn't follow from the mean Born charges, since their principal values run from −4.05 to −0.69 for O and from −1.72 to −0.76 for Cl."]}, "run_times": {"this_property": ["Our DFT code, r²SCAN DFPT Γ-point phonons, permittivity and Born charges with their ground state (14 atoms, 48 k-points): 3.5 min on 16 vCPUs (AMD EPYC)."]}}